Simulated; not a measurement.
{"formula": "Ca4RhCuZn2", "space_group": "P-6m2", "property": "plasma frequency and Fermi velocity", "method": {"name": "r²SCAN+rVV10", "program": "The DFT code and BoltzTraP2 26.3.1", "known_error": "In our tests on 28 metals, its plasma frequencies missed the measured ones by 13% in the median and were mostly too high, most of all in the magnets Fe and FeSn, at 1.7 and 2.6 times the measured."}, "notes": ["BoltzTraP2 interpolated the bands from 1232 irreducible k-points. The sums over the Fermi surface are at 300 K, without spin–orbit coupling. The plasma frequency is Drude's, unscreened. All electrons are taken to have one mean free path λ, which isn't calculated. Correlations that make electrons heavier are left out."], "structure": {"cell": {"a": 4.226, "c": 14.267}, "sites": [["Ca", "2g", 0, 0, 0.3683], ["Ca", "2h", "1/3", "2/3", 0.1293], ["Rh", "1e", "2/3", "1/3", 0], ["Cu", "1f", "2/3", "1/3", 0.5], ["Zn", "1a", 0, 0, 0], ["Zn", "1d", "1/3", "2/3", 0.5]], "relaxed_in": "r²SCAN+rVV10", "starting_structure": "a calculated one from the Open Quantum Materials Database"}, "values": {"plasma_frequency_eV": 3.98, "rms_fermi_velocity_1e5_m_per_s": 5.17, "resistivity_times_mean_free_path_1e-16_ohm_m2": 17.4, "lowest_plasma_frequency_eV": 3.59, "highest_plasma_frequency_eV": 4.16, "resistivity_times_mean_free_path_along_best_axis_1e-16_ohm_m2": 16.4, "resistivity_times_mean_free_path_along_worst_axis_1e-16_ohm_m2": 19.6}, "ground_state": {"method": "r²SCAN+rVV10", "program": "dft", "energy_above_hull_meV_per_atom": 40, "magnetic_order": "none"}, "notes_on_the_results": {"notes": ["The plasma frequency is 4.16 eV in the ab plane and 3.59 along c, with a root mean square of 3.98. On their own k-mesh, these sums have 0.63 states per eV and atom at the Fermi level.", "The resistivity times λ is 16.4 × 10⁻¹⁶ Ω m² in the ab plane and 19.6 along c, with a harmonic mean of 17.4."]}, "run_times": {"this_property": ["r²SCAN+rVV10 single point with band energies (8 atoms, 243 k-points, bands at 48 k-points): 27 s on 4 vCPUs (AMD EPYC).", "r²SCAN+rVV10 single point with band energies, 8 runs (8 atoms, 243 k-points): from 12 s (bands at 90 k-points) to 33 s (bands at 1,232 k-points) on 16 vCPUs (AMD EPYC), summing to 2.6 min.", "BoltzTraP2, band interpolation and Boltzmann transport, 5 runs (8 atoms, 5 bands): from 7 s (48 irreducible k-points) to 20 s (1,232 irreducible k-points) on 4 vCPUs (AMD EPYC), summing to 52 s.", "Together these used 47 vCPU-minutes."]}}